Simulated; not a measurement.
{"formula": "Sr2VO4", "space_group": "C2/m", "property": "magnetic ground state among collinear orders", "method": {"name": "r²SCAN+U (U = 1 eV on V)", "program": "dft", "known_error": "On oxides and halides with a U in our tests, it told rightly whether a magnet has a net moment or is an antiferromagnet in 158 of 184, missed measured ordered moments by 0.3 μB on average, and gave an order to 10 of 11 that really have none. Its competing phases and elements may have used any of our builds. Put on one zero, their energies agreed within 0.13 meV per atom in nine of ten, but about one magnetic run in fifty ended in another state."}, "notes": ["The moments are spins alone, and a site's is that within a sphere whose radius is about 0.4 of its atom's shortest bond.", "A label such as V1 counts that element's sites, in the structure's order.", "A U can give moments to a compound with one d electron that really has none, as it does the metal SrVO₃, and VO₂, whose ions really pair.", "With a U, an order of the d orbitals can distort a crystal far more than it really does."], "caution": "Some of these results are doubtful; see the notes after them.", "values": {"magnetic_order": "antiferromagnetic", "kind_of_order_is_decided_in_this_method": true, "net_moment_μB_per_formula_unit": 0.0, "site_moments_μB": {"V1": [0.77, -0.77], "V2": [0.75, -0.75]}, "list_of_orders_from_another_structure_or_filling": [{"order": "spins opposed in all of the V–V pairs at 3.91 Å and half at 6.73 Å", "energy_meV_per_magnetic_atom": -66}, {"order": "an order that has the ground state's share of opposed spins among its nearest pairs (spins opposed in half of the V–V pairs at 3.91 Å and half at 6.73 Å)", "energy_meV_per_magnetic_atom": -38}, {"order": "parallel spins", "energy_meV_per_magnetic_atom": 0}, {"order": "spins opposed in none of the V–V pairs at 3.91 Å and all at 6.73 Å", "energy_meV_per_magnetic_atom": 0.3}]}, "structure": {"cell": {"a": 5.443, "b": 12.512, "c": 5.437, "beta": 90.81}, "sites": [["Sr", "4g", 0, 0.3562, 0], ["Sr", "4h", 0, 0.1443, 0.5], ["V", "2a", 0, 0, 0], ["V", "2d", 0, 0.5, 0.5], ["O", "4g", 0, 0.1533, 0], ["O", "4h", 0, 0.3404, 0.5], ["O", "4i", 0.2496, 0, 0.7522], ["O", "4i", 0.2553, 0, 0.255]], "relaxed_in": "r²SCAN+U (U = 1 eV on V)", "starting_structure": "a measured one from the Crystallography Open Database"}, "ground_state": {"method": "r²SCAN+U", "program": "dft", "energy_above_hull_meV_per_atom": 0}, "notes_on_the_results": {"notes": ["By their coarse meshes of k-points, the list's energies can be several meV off.", "The crystal's structure is within 0.1 Å of space group I4/mmm.", "The starting structure has space group I4/mmm with 7 atoms in the primitive cell.", "Only estimates put some other structures of this formula higher, so one may still be lower. They rest partly on stored DFT results in the DFT code's r²SCAN+U, and partly on a structure that a learned potential relaxed, and DFT didn't.", "Spins are opposed in all of the V1–V2 pairs at 3.82 Å and in none at 3.87 Å. The spins form alternating (111) layers, 3.7 Å apart. In the usual tetragonal axes of the undistorted crystal, they are (101) layers. The pairs that O bridges at over 140° are V–O–V at 3.82 Å (180°), all opposed; and V–O–V at 3.87 Å (180°), all parallel.", "This is the lowest state found from five collinear starts and from another calculation's result. The list's distances and energies, per V, are from rougher runs with fewer k-points, on the structure to which parallel spins first relaxed. With the two compared states relaxed and with the full k-points, this state lies 9.5 meV per V below parallel spins. The two may differ in their structure, moments or orbitals as well as their order, so that needn't be a coupling of the spins, and the lead may be smaller. The pattern of the opposed spins is in doubt. The list leaves out the state without moments, which lies at +421.", "Parallel spins end 71 meV per V lower from a later start than from an earlier one, which may come from another structure, other moments or another filling of the orbitals.", "The list is from before parallel spins reached their lowest state, so its energies needn't measure the coupling of the ground state's spins.", "The electrons with a U may settle in several states, and this is the lowest that a search found in this cell. The orbitals with a U have less symmetry than the starting structure, and the atoms were free to follow.", "The search for the ground state also went on from the structure and moments of another calculation of this crystal, which had ended lower than its usual starts, and whose times aren't counted here. That calculation began from its own structure, in space group Cmce, which may have been a measured one."]}}